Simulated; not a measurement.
{"material": "amorphous Zr₄₂Hf₃₂Si₂₆ oxide", "nominal_atomic_percent": {"Hf": 10.67, "O": 66.67, "Si": 8.67, "Zr": 14.0}, "how_its_cells_were_made": "The learned potential PET-MAD-S 1.6 cooled 6 melts of about 100 atoms (starting temperature 4000 to 4500 K) at 88 to 99 K/ps, with its pressure corrected to DFT's, to 45% of their starting temperature, and then to 300 K in a few ps. VASP, in r²SCAN+rVV10 without spin, then relaxed each glass's atoms and volume at 0 K. Springs kept the hot anions from pairing. So fast a quench leaves more disorder than a real glass has, and the composition may really crystallise or unmix.", "cell": "Number 1 of 6. One cell's values scatter about the glass's.", "atoms_in_the_cell": {"Hf": 11, "O": 68, "Si": 9, "Zr": 14}, "structure": {"method": "A learned potential's quench, last relaxed in r²SCAN+rVV10 by our DFT code.", "cubic_cell_side_angstrom": 10.957, "positions_angstrom": {"Hf": [[5.28, 5.63, 8.56], [10.7, 8.88, 6.46], [1.84, 2.75, 2.32], [3.52, 6.34, 2.64], [9.94, 4.63, 2.09], [7.56, 9.8, 6.11], [6.63, 4.78, 1.07], [4.85, 3.45, 3.46], [2.37, 9.67, 3.85], [1.11, 4.75, 5.01], [3.01, 7.26, 6.15]], "O": [[2.66, 0.3, 5.24], [0.8, 1.25, 6.81], [1.77, 7.9, 2.81], [6.67, 8.5, 4.73], [2.98, 8.7, 7.74], [9.77, 7.89, 10.4], [1.34, 8.52, 5.45], [4.5, 8.0, 3.04], [4.14, 0.94, 0.15], [10.65, 7.51, 7.82], [0.3, 3.65, 3.44], [5.4, 3.08, 1.32], [5.74, 1.92, 9.17], [2.99, 4.3, 2.95], [0.99, 1.1, 1.36], [5.43, 5.32, 2.66], [9.54, 10.65, 6.73], [2.68, 9.04, 10.24], [2.64, 6.13, 4.5], [0.55, 10.38, 3.59], [6.97, 8.57, 7.68], [7.51, 6.1, 10.52], [5.9, 10.24, 2.84], [3.52, 1.49, 7.18], [0.37, 3.55, 1.03], [0.53, 9.7, 0.44], [0.85, 3.96, 9.27], [10.0, 1.53, 8.71], [10.47, 4.48, 6.29], [4.2, 3.92, 8.45], [5.12, 3.29, 5.37], [10.67, 6.23, 3.97], [7.6, 2.36, 7.39], [5.27, 4.83, 10.55], [5.86, 0.0, 6.46], [7.96, 5.64, 5.1], [3.24, 10.4, 2.17], [0.35, 10.03, 8.24], [7.9, 0.19, 4.73], [9.06, 5.1, 8.36], [9.45, 1.61, 0.15], [9.99, 8.26, 2.59], [4.52, 6.4, 6.92], [2.09, 3.02, 5.38], [6.74, 8.74, 10.44], [8.41, 5.94, 2.15], [8.44, 2.87, 4.81], [3.85, 9.02, 5.3], [1.65, 5.81, 6.77], [9.09, 8.41, 5.43], [4.93, 9.79, 8.84], [4.52, 7.25, 9.51], [2.98, 6.12, 0.8], [7.03, 7.88, 2.41], [6.57, 4.6, 7.43], [8.92, 1.25, 2.68], [9.88, 5.03, 10.86], [7.53, 10.72, 8.89], [1.71, 0.97, 9.75], [8.68, 9.93, 1.15], [0.39, 6.14, 1.59], [8.22, 3.45, 1.71], [2.59, 3.29, 0.34], [7.0, 1.2, 0.63], [1.25, 6.57, 9.58], [3.68, 1.87, 2.91], [6.43, 1.97, 3.34], [7.73, 3.64, 10.14]], "Si": [[2.23, 1.62, 6.14], [7.89, 1.6, 4.01], [8.58, 5.01, 9.91], [5.92, 8.72, 3.28], [10.63, 0.48, 7.67], [0.29, 7.26, 2.79], [6.59, 9.41, 9.0], [8.32, 1.86, 1.27], [3.8, 8.59, 9.17]], "Zr": [[8.21, 8.1, 0.65], [5.49, 2.73, 7.24], [0.48, 8.47, 9.69], [4.06, 10.4, 6.75], [5.19, 0.83, 1.87], [7.78, 1.67, 9.33], [4.42, 2.96, 10.38], [1.45, 5.17, 0.05], [0.17, 5.48, 8.06], [8.37, 4.15, 6.39], [10.38, 10.48, 1.94], [8.34, 7.14, 3.98], [2.39, 10.79, 0.36], [0.39, 2.23, 10.3]]}}, "density": {"method": "The volume that VASP's r²SCAN+rVV10 gave after the learned potential's quench.", "known_error": "It was 4% from the measured density (root mean square) in 45 oxide glasses and dense films.", "g_per_cm3": 5.78}, "thermal_conductivity": {"method": "Calculated by the harmonic theory of Allen and Feldman, in r²SCAN+rVV10 without spin, by our plane-wave PAW DFT code. That relaxed the cell's atoms again at its volume, to 0.003 eV/Å, and found its force constants by perturbation theory, at 500 eV and Γ. They were interpolated to 4×4×4 wavevectors, with the long-ranged forces of the Born charges. A mode's diffusivity sums its couplings to the others by the heat flux, and we gave that sum's delta function a Gaussian's standard deviation of 1.2 meV, which is four spacings of the lower half of the modes. The modes have Bose–Einstein statistics, and the structure is frozen at every temperature. Anharmonicity, the long free paths of sound waves, any electrons' heat and a film's interfaces are left out.", "known_error": "It usually reads low, and it failed its check on films. For about 55 bulk oxide glasses at room temperature, it gave a median 0.8 of the measured value, and 0.65 to 1.1 for eight in ten. About a quarter of those were measured as diffusivities, which we multiplied by our own heat capacities. For 19 oxide and nitride films the median was 0.8 too, but that range was 0.5 to 1.6, and it predicted the changes between one laboratory's films no better than assuming none. In–Zn and In–Ga–Zn oxides read 0.45 to 0.75, and no oxide of Hf or Zr could be checked. Other temperatures are nearly unchecked, and the cold values can be much lower still, as Si₃N₄'s was at 100 K.", "at_300_k_w_per_m_k": 0.72, "along_x_y_and_z_at_300_k_w_per_m_k": [0.719, 0.707, 0.734], "by_temperature_w_per_m_k": {"100 K": 0.351, "150 K": 0.49, "200 K": 0.592, "250 K": 0.666, "300 K": 0.72, "400 K": 0.79, "500 K": 0.83, "600 K": 0.855}}, "dielectric_response": {"method": "Perturbation theory in r²SCAN+rVV10 by our DFT code, on a shifted 2×2×2 mesh, with the ions' part from the harmonic modes at Γ. One soft mode can dominate that part in a cell.", "known_error": "These weren't themselves checked against measurements. In 356 oxide cells both constants were a median 2% above those of a method in VASP, whose static constant erred by about 25% against measured oxides. That one was 1.6 to 1.8 times too high for five of nine films with much La or Zr, and only 0.4 to 0.6 of the four highest measured constants, those of Nb₂O₅, SrTa₂O₆, LaLuO₃ and a bismuth borate.", "electronic_dielectric_constant": 3.81, "static_dielectric_constant": 17.4, "mean_born_charges_e": {"Hf": 4.9, "O": -2.28, "Si": 3.57, "Zr": 4.93}}, "run_times": ["r²SCAN+rVV10 relaxation, perturbation theory with a field and Allen–Feldman sums in our DFT code (102 atoms): 699 s on 16 vCPUs (AMD EPYC)."]}